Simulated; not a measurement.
{"formula": "FeCo2Zn", "space_group": "P4/mmm", "property": "orbital make-up of the electronic states", "method": {"name": "r²SCAN, with Löwdin's projections of the states", "program": "our DFT code", "known_error": "In our tests on 61 crystals, our DFT code and VASP agreed within 0.05 eV on a centre and 1 point on a share nine times in ten, but another choice of orbitals often changes a share by 10 to 60% of itself, and typically moves a centre by 0.1 eV, or by 0.3 for an early metal's d and 0.7 for a metal's p."}, "notes": ["Our DFT code projects the states on free atoms' orbitals, made orthogonal by Löwdin's method, and our own script averages over energy, so counts and shares are approximate.", "A shell's centre is the mean energy of the middle 80% of its filled states, over all its element's atoms, and its marks are the means around their 10% and 90% points. Its count includes its share of the bonds, so a formally empty shell has one too.", "In our tests against measurement (in arXiv:1505.05245 and arXiv:2007.11150), r²SCAN put the d states of Zn and Cd 1.6 to 3.2 eV too high.", "Energies are from the Fermi level, and states are counted down to −12 eV, or −17 for Zn 3d. A shell may have gaps between its marks, so its centre is a mean and needn't be a level. Weight in a distant band can pull a mark far out, and the centre too.", "Densities of states are of both spins, and are converged to about 5%, except beside narrow peaks and in dips. Those at the Fermi level are averaged over about 0.1 eV, so beside a steep edge they take in its tail.", "The rest of the states lies in shells that aren't named, such as most elements' outer s, or in no orbital, as between the atoms. Most metals' empty p shells aren't projected on, so their neighbours' counts and shares take in part of that weight.", "The remaining notes are on the crystal's structure and ground state.", "r²SCAN puts the magnetic metals Cr, Fe and Co too low in energy beside many of their compounds, so one that has been made can seem unstable, most of all where that element is among its competing phases.", "r²SCAN can give a metal moments that are too large, or that the real one lacks, and can choose the wrong order."], "values": {"filled_shells": {"Fe 3d": {"electrons_per_atom": 6.7, "centre_eV": -2.97, "lower_mark_eV": -4.8, "upper_mark_eV": -1.2}, "Co 3d": {"electrons_per_atom": 7.9, "centre_eV": -2.04, "lower_mark_eV": -4.1, "upper_mark_eV": -0.6}, "Zn 3d": {"electrons_per_atom": 10.0, "centre_eV": -7.23, "lower_mark_eV": -7.6, "upper_mark_eV": -6.5}}, "states_at_the_fermi_level_per_eV_per_atom": 0.44, "mean_states_per_eV_per_atom_in_ranges_from_the_fermi_level": {"−1.5 to 0 eV": 1.19, "−0.3 to 0 eV": 0.69, "0 to 0.3 eV": 0.33, "0 to 1.5 eV": 0.46}, "shares_at_the_fermi_level_percent": {"Co 3d": 69, "Fe 3d": 7, "Zn 3d": 1, "the rest": 23}, "states_at_the_fermi_level_per_eV_per_atom_of_its_element": {"Fe 3d": 0.12, "Co 3d": 0.61, "Zn 3d": 0.023}}, "structure": {"cell": {"a": 2.856, "c": 5.672}, "sites": [["Fe", "1a", 0, 0, 0], ["Co", "2h", 0.5, 0.5, 0.2391], ["Zn", "1b", 0, 0, 0.5]], "relaxed_in": "r²SCAN", "starting_structure": "a calculated one from the Alexandria database"}, "ground_state": {"method": "r²SCAN", "program": "our DFT code", "energy_above_hull_meV_per_atom": 57, "magnetic_order": "antiferromagnetic"}, "notes_on_the_results": {"notes": ["Within 1.5 eV of the Fermi level the density of states, per eV and atom and averaged over about 0.1 eV, is highest (1.81) at −0.75 eV. Within 1.5 eV of the Fermi level it is lowest (0.24) at +0.65 eV."]}, "run_times": {"this_property": ["Our DFT code, r²SCAN single point with density of states (8 atoms, 432 k-points, 3,174-point k-mesh for the density of states, spin-polarised): 18 s on 16 vCPUs (AMD EPYC)."]}}